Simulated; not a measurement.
{"formula": "Mg3HfPd4", "space_group": "I4/mmm", "property": "relaxed structure and formation energy", "method": {"name": "r²SCAN", "program": "dft", "known_error": "On alloys and other crystals with few anions or none in our tests, it missed measured formation enthalpies by 0.05 eV per atom and volumes by 1.5% on average. Its competing phases and elements may have used any of our builds. Put on one zero, their energies agreed within 0.13 meV per atom in nine of ten, but about one magnetic run in fifty ended in another state."}, "notes": ["A learned potential took the relaxation's first steps, and DFT finished it. No distortion of lower symmetry was looked for, except any that an order of spins or orbitals brings, so the crystal may be unstable against one.", "The values with spin–orbit coupling rest on a further run, with no atom moved. All the others leave it out.", "The hull is built from a list of measured and predicted phases of these elements, in the same method. Most of those were relaxed by a learned potential and then loosely by DFT, which in a few left the potential's cell as it was.", "In our tests the cohesive energies of 22 transition metals missed by 0.4 eV per atom on average, and a compound carries its elements' errors in proportion.", "The states at the Fermi level are averaged over about 0.1 eV.", "A label such as Mg1 counts that element's sites, in the structure's order.", "The formation energy is relative to hcp Mg, hcp Hf and fcc Pd (ferromagnetic in r²SCAN, unlike the real metal; the moments lower that metal by about 10 meV per Pd atom)."], "caution": "Some of these results are doubtful; see the notes after them.", "structure": {"cell": {"a": 4.541, "c": 12.769}, "sites": [["Mg", "2a", 0, 0, 0], ["Mg", "4e", 0, 0, 0.245], ["Hf", "2b", 0, 0, 0.5], ["Pd", "8g", 0, 0.5, 0.1248]], "relaxed_in": "r²SCAN", "before_relaxation": {"source": "a guess, made by putting other elements into another crystal's structure, and relaxing or resizing it with learned potentials", "space_group": "I4/mmm", "cell": {"a": 4.57, "c": 12.666}, "sites": [["Mg", "2a", 0, 0, 0], ["Mg", "4e", 0, 0, 0.2458], ["Hf", "2b", 0, 0, 0.5], ["Pd", "8g", 0, 0.5, 0.1223]]}}, "values": {"formation_energy_eV_per_atom": -0.712, "energy_above_hull_meV_per_atom": 8, "cohesive_energy_eV_per_atom": 4.2, "band_gap_eV": 0.0, "states_at_fermi_level_per_eV_per_atom": 0.53, "unenhanced_sommerfeld_coefficient_mJ_per_K2_per_mol_of_atoms": 1.26, "density_g_per_cm3": 8.54, "volume_Å3_per_atom": 16.46, "magnetic_order": "none", "formation_energy_with_spin_orbit_eV_per_atom": -0.71, "band_gap_with_spin_orbit_eV": 0.0, "states_at_fermi_level_with_spin_orbit_per_eV_per_atom": 0.53, "dimensions_of_bonding": 3, "is_polar": false, "nearest_neighbours_Å": {"Mg–Pd": 2.74, "Hf–Pd": 2.77}, "neighbours": {"Mg1": "8 Pd at 2.77 Å, 2 Mg at 3.13 Å and 4 Hf at 3.21 Å", "Mg2": "8 Pd (4 at 2.74 and 4 at 2.81 Å), 5 Mg (1 at 3.13 and 4 at 3.21 Å) and 1 Hf at 3.26 Å", "Hf": "8 Pd at 2.77 Å and 6 Mg (4 at 3.21 and 2 at 3.26 Å)", "Pd": "6 Mg (2 at 2.74, 2 at 2.77 and 2 at 2.81 Å), 2 Hf at 2.77 Å and 6 Pd (1 at 3.19, 1 at 3.20 and 4 at 3.21 Å)"}, "lowest_mixture_of_other_formulas": [{"formula": "Mg2HfPd3", "space_group": "Cmmm", "share_of_atoms": 0.5, "formation_energy_eV_per_atom": -0.72, "structure_is_by_analogy": true}, {"formula": "Mg5HfPd6", "space_group": "Immm", "share_of_atoms": 0.5, "formation_energy_eV_per_atom": -0.721, "structure_is_from": "Alexandria"}], "energy_above_that_mixture_meV_per_atom": 8}, "notes_on_the_results": {"notes": ["Learned potentials relaxed some other structures of this formula and put them higher, and DFT didn't calculate them, so one may still be lower. The nearest is in space group P4/mmm, and is estimated to lie about 15 meV per atom higher.", "The relaxed crystal is itself among the listed phases, one built by analogy with a form of Mg₃Pd₄Al.", "No lower state came from starting with parallel or opposed spins."]}, "run_times": {"relaxation_and_ground_state": ["The learned potential PET-MAD, first guess at the structure, which DFT may not use (8 atoms): 8 s on 4 vCPUs (AMD EPYC).", "r²SCAN single point, 9 runs: from 8 s (8 atoms, 75 k-points, spin-polarised) to 33 s (16 atoms, 128 k-points, spin-polarised, light settings) on 4 vCPUs (AMD EPYC), summing to 2.0 min.", "r²SCAN single point, 2 runs (16 atoms, spin-polarised, light settings): 12 s (128 k-points) and 17 s (144 k-points) on 16 vCPUs (AMD EPYC).", "r²SCAN relaxation (8 atoms, 256 k-points, 4 steps): 15 s on 4 vCPUs (AMD EPYC).", "r²SCAN single point with band energies (8 atoms, 400 k-points, bands at 153 k-points): 25 s on 4 vCPUs (AMD EPYC).", "r²SCAN single point with density of states (8 atoms, 147 k-points, 1,176-point k-mesh for the density of states): 17 s on 4 vCPUs (AMD EPYC).", "r²SCAN+SOC single point with density of states (8 atoms, 147 k-points, 1,176-point k-mesh for the density of states): 15 s on 16 vCPUs (AMD EPYC).", "Together these used 24 vCPU-minutes."]}}